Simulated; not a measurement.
{"formula": "Ti2RuRh", "space_group": "P4/mmm", "property": "relaxed structure and formation energy", "method": {"name": "r²SCAN", "program": "dft", "known_error": "On alloys and other crystals with few anions or none in our tests, it missed measured formation enthalpies by 0.05 eV per atom and volumes by 1.5% on average. Its competing phases and elements may have used any of our builds. Put on one zero, their energies agreed within 0.13 meV per atom in nine of ten, but about one magnetic run in fifty ended in another state."}, "notes": ["A learned potential took the relaxation's first steps, and DFT finished it. No distortion of lower symmetry was looked for, except any that an order of spins or orbitals brings, so the crystal may be unstable against one.", "The hull is built from a list of measured and predicted phases of these elements, in the same method. Most of those were relaxed by a learned potential and then loosely by DFT, which in a few left the potential's cell as it was.", "In our tests the cohesive energies of 22 transition metals missed by 0.4 eV per atom on average, and a compound carries its elements' errors in proportion.", "The states at the Fermi level are averaged over about 0.1 eV.", "The formation energy is relative to ω-Ti (lower in r²SCAN than its usual form), hcp Ru and fcc Rh."], "structure": {"cell": {"a": 4.313, "c": 3.127}, "sites": [["Ti", "2e", 0, 0.5, 0.5], ["Ru", "1a", 0, 0, 0], ["Rh", "1c", 0.5, 0.5, 0]], "relaxed_in": "r²SCAN", "before_relaxation": {"source": "a calculated one from the Alexandria database", "space_group": "P4/mmm", "cell": {"a": 4.354, "c": 3.122}, "sites": [["Ti", "2e", 0, 0.5, 0.5], ["Ru", "1a", 0, 0, 0], ["Rh", "1c", 0.5, 0.5, 0]]}}, "values": {"formation_energy_eV_per_atom": -0.805, "energy_above_hull_meV_per_atom": 22, "cohesive_energy_eV_per_atom": 6.08, "band_gap_eV": 0.0, "states_at_fermi_level_per_eV_per_atom": 0.69, "unenhanced_sommerfeld_coefficient_mJ_per_K2_per_mol_of_atoms": 1.62, "density_g_per_cm3": 8.55, "volume_Å3_per_atom": 14.54, "magnetic_order": "none", "dimensions_of_bonding": 3, "is_polar": false, "nearest_neighbours_Å": {"Ti–Rh": 2.66, "Ti–Ru": 2.66}, "neighbours": {"Ti": "4 Ru at 2.66 Å, 4 Rh at 2.66 Å and 6 Ti (4 at 3.05 and 2 at 3.13 Å)", "Ru": "8 Ti at 2.66 Å, 4 Rh at 3.05 Å and 2 Ru at 3.13 Å", "Rh": "8 Ti at 2.66 Å, 4 Ru at 3.05 Å and 2 Rh at 3.13 Å"}, "lowest_mixture_of_other_formulas": [{"formula": "TiRh", "space_group": "Cmcm", "share_of_atoms": 0.5, "formation_energy_eV_per_atom": -0.814, "structure_is_by_analogy": true}, {"formula": "TiRu", "space_group": "Pm-3m", "share_of_atoms": 0.5, "formation_energy_eV_per_atom": -0.839, "structure_is_from": "the Materials Project"}], "energy_above_that_mixture_meV_per_atom": 22}, "notes_on_the_results": {"notes": ["Another structure of this formula, one from the Materials Project in space group Fm-3m, lies 9 meV per atom above the crystal.", "No lower state came from starting with parallel or opposed spins."]}, "run_times": {"relaxation_and_ground_state": ["The learned potential PET-MAD, first guess at the structure, which DFT may not use (4 atoms): 14 s on 4 vCPUs (AMD EPYC).", "r²SCAN single point, 9 runs: from 7 s (4 atoms, 512 k-points, light settings) to 27 s (8 atoms, 256 k-points, spin-polarised, light settings) on 4 vCPUs (Intel Xeon), summing to 2.1 min.", "r²SCAN relaxation (4 atoms, 576 k-points, 6 steps): 22 s on 4 vCPUs (Intel Xeon).", "r²SCAN relaxation (4 atoms, 3,630 k-points, 5 steps): 6 s on 16 vCPUs (AMD EPYC).", "r²SCAN single point with band energies (4 atoms, 784 k-points, bands at 333 k-points): 9 s on 4 vCPUs (Intel Xeon).", "Together these used 13 vCPU-minutes."]}}